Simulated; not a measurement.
{"formula": "Sr2SmCu2GaO7", "space_group": "Ima2", "property": "band gap and magnetic moments under pressure", "method": {"name": "r²SCAN, from cells of slightly less and more volume with the shape and atoms relaxed, at 0 K", "program": "our DFT code", "known_error": "In our tests of r²SCAN on nine mostly stiff crystals without moments, the gap's dE/d ln V was on average 1.0 eV from the measured one and its dE/dP 7 meV per GPa, though a soft crystal's error per GPa can be many times that, and those tests say nothing of a magnet's slopes; none of those tests used our PAW files with 4f in the core."}, "notes": ["With 4f held in the core, the band edges are those of the other electrons, and the real crystal may have a 4f level between them.", "The remaining notes are on the crystal's structure and ground state.", "Sm is calculated as trivalent, with its 4f electrons held in the core, so their moment and levels are left out. Its PAW file is pslibrary's, regenerated with an added f projector that was set by agreement with VASP.", "Sm's empty 4f level may really lie below the conduction band, and narrow the gap.", "r²SCAN can choose the wrong magnetic order, or give one to a crystal that really has none."], "caution": "Some of these results are doubtful; see the notes after them.", "values": {"gap_slope_with_pressure_meV_per_GPa": 2.2, "gap_slope_with_log_volume_eV": -0.28, "least_direct_gap_slope_with_log_volume_eV": -0.55, "log_moment_slope_with_log_volume": 0.18, "hydrostatic_bulk_modulus_GPa": 126}, "structure": {"cell": {"a": 22.964, "b": 5.505, "c": 5.402}, "sites": [["Sr", "8c", 0.1517, 0.0165, 0], ["Sm", "4a", 0, 0, 0.003], ["Cu", "8c", 0.0737, 0.5009, 0.0033], ["Ga", "4b", 0.25, 0.5702, 0.9622], ["O", "4b", 0.25, 0.6208, 0.6146], ["O", "8c", 0.0644, 0.248, 0.2516], ["O", "8c", 0.0668, 0.7508, 0.7543], ["O", "8c", 0.1767, 0.0442, 0.5261]], "relaxed_in": "r²SCAN", "starting_structure": "a calculated one from the Materials Project"}, "ground_state": {"method": "r²SCAN", "program": "our DFT code", "energy_above_hull_meV_per_atom": 0, "band_gap_eV": 0.45, "magnetic_order_without_4f_moments": "antiferromagnetic"}, "notes_on_the_results": {"notes": ["With 2% less and more volume (steps of 0.02 in ln V), and the shape and atoms relaxed, in the same magnetic order, the pressure changes by +2.64 and −2.38 GPa, which is a bulk modulus of 126 GPa. Each 1% of volume changes a by 0.44%, b by 0.29% and c by 0.26%.", "The r²SCAN gap changes by +5 meV when squeezed and by −6 meV when stretched, so dE/d ln V is −0.28 eV and dE/dP is 2.2 meV per GPa.", "The least direct gap changes by +10 meV when squeezed and by −11 meV when stretched, so its dE/d ln V is −0.55 eV and its dE/dP is 4.3 meV per GPa.", "The integral of the spin density's size, which is 0.11 μB per atom, changes by −0.39% when squeezed and by +0.33% when stretched, so d ln m/d ln V is 0.18.", "A slope of under 1 eV in the volume is within the method's error, so even its sign is unsure.", "The remaining notes are on the crystal's structure and ground state.", "Without a U, the gap in r²SCAN of a compound with moments on an open d shell can be several times too narrow."]}, "run_times": {"this_property": ["Our DFT code, r²SCAN relaxation in a fixed cell, 6 runs (26 atoms, 147 k-points, spin-polarised): from 79 s (1 step) to 3.0 min (5 steps) on 16 vCPUs (AMD EPYC), summing to 14 min.", "Our DFT code, r²SCAN single point with band energies, 3 runs (26 atoms, 147 k-points, bands at 43 k-points, spin-polarised): 64 to 80 s each on 16 vCPUs (AMD EPYC), summing to 3.5 min.", "Together these used 4.7 vCPU-hours."]}}